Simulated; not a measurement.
{"formula": "LaCo2Si4", "space_group": "Pnma", "property": "electric field gradients and quadrupole couplings", "method": {"name": "r²SCAN", "program": "dft", "known_error": "In our tests on 74 crystals, 83 quadrupole couplings of various elements lay typically 10% from the measured ones, and within 25% four times in five, though small ones can be far off."}, "notes": ["The gradients are for atoms at rest. Vzz is the tensor's principal value of largest size. A coupling is the size of eQVzz/h, for the isotope's tabulated quadrupole moment Q (Stone, IAEA, INDC(NDS)-0833, 2021). A site's number counts its element's sites in the structure's order.", "The remaining notes are on the crystal's structure and ground state.", "r²SCAN puts the magnetic metals Cr, Fe and Co too low in energy beside many of their compounds, so one that has been made can seem unstable, most of all where that element is among its competing phases."], "caution": "Some of these results are doubtful; see the notes after them.", "structure": {"cell": {"a": 16.119, "b": 3.899, "c": 6.643}, "sites": [["La", "4c", 0.1137, 0.25, 0.0084], ["Co", "4c", 0.2293, 0.25, 0.5489], ["Co", "4c", 0.4636, 0.25, 0.8622], ["Si", "4c", 0.0952, 0.25, 0.499], ["Si", "4c", 0.2926, 0.25, 0.2334], ["Si", "4c", 0.3107, 0.25, 0.8474], ["Si", "4c", 0.4639, 0.25, 0.2154]], "relaxed_in": "r²SCAN", "starting_structure": "a guess, made by putting other elements into a known structure and scaling its cell"}, "values": {"sites": {"La": {"Vzz_1e21_V_per_m2": 5.3, "asymmetry": 0.15, "isotope": "139La", "quadrupole_coupling_size_MHz": 26.4, "highest_NQR_line_MHz": 5.64}, "Co1": {"Vzz_1e21_V_per_m2": 1.15, "asymmetry": 0.23, "Vzz_axis": "towards a neighbouring Si", "isotope": "59Co", "quadrupole_coupling_size_MHz": 11.7, "highest_NQR_line_MHz": 2.5}, "Co2": {"Vzz_1e21_V_per_m2": 1.9, "asymmetry": 0.84, "Vzz_axis": "towards a neighbouring Si", "isotope": "59Co", "quadrupole_coupling_size_MHz": 19.3, "highest_NQR_line_MHz": 3.82}, "Si1": {"Vzz_1e21_V_per_m2": -4.03, "asymmetry": 0.29}, "Si2": {"Vzz_1e21_V_per_m2": 3.8, "asymmetry": 0.21}, "Si3": {"Vzz_1e21_V_per_m2": -1.97, "asymmetry": 0.43}, "Si4": {"Vzz_1e21_V_per_m2": 2.15, "asymmetry": 0.28}}}, "ground_state": {"method": "r²SCAN", "program": "dft", "energy_above_hull_meV_per_atom": 36, "magnetic_order": "none"}, "notes_on_the_results": {"notes": ["By Löwdin's projections, Co1's d orbitals hold 8.07 electrons, and dxy + dx²−y² − (dxz + dyz)/2 − dz² is +0.03, with z along the axis of Vzz; Co2's d orbitals hold 8.08 electrons, and dxy + dx²−y² − (dxz + dyz)/2 − dz² is +0.07, with z along the axis of Vzz. These counts move charge from anions to cations, so they compare only between sites with like neighbours, and to about 0.03 electron. A positive imbalance makes Vzz more positive, but uneven p orbitals, which aren't counted, often outweigh it.", "At La, Si1, Si2, Si3 and Si4, a coarser mesh of k-points may change the gradient by up to a quarter, or by 0.04 × 10²¹ V/m² where it is small.", "Where the asymmetry is near 1, Vzz's sign and axis say little.", "The remaining notes are on the crystal's structure and ground state.", "The crystal's relaxation moved far from the starting structure."]}, "run_times": {"this_property": ["r²SCAN single point with electric field gradients, 2 runs (28 atoms): 13 s (140 k-points) and 19 s (264 k-points) on 16 vCPUs (AMD EPYC).", "r²SCAN single point (28 atoms, 252 k-points): 33 s on 16 vCPUs (AMD EPYC).", "Together these used 17 vCPU-minutes."]}}